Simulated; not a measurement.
{"formula": "MgTi2O4", "space_group": "P1", "property": "band gap", "method": {"name": "HSE06, without phonons or spin–orbit coupling", "program": "dft", "known_error": "In our tests on seven magnetic oxides of Ti or V, HSE06's gap was 0.9 to 2.2 eV wider than the measured one."}, "notes": ["The least direct gap is taken within one spin.", "HSE06's band edges were sought on its k-mesh, at points where the ground state's bands lie at or near their edges, and where its own levels pointed to a narrower gap. So a place that symmetry doesn't fix is usually taken from those bands, and is only rough.", "HSE06 can hold up moments and open a false gap in a compound that is really a metal, as many with one d electron or a mixed valence are.", "Coordinates of k are in the reciprocal axes of the conventional cell.", "The remaining notes are on the crystal's structure and ground state.", "r²SCAN+U can choose the wrong magnetic order, or give one to a crystal that really has none.", "A U can give moments to a compound with one d electron that really has none, as it does the metal SrVO₃, and VO₂, whose ions really pair.", "With a U, an order of the d orbitals can distort a crystal far more than it really does."], "caution": "The crystal's structure or ground state is in some doubt; see the notes after the results.", "structure": {"cell": {"a": 5.991, "b": 6.038, "c": 14.913, "alpha": 90.61, "beta": 90.02, "gamma": 119.53}, "sites": [["Mg", "1a", 0, 0, 0], ["Mg", "1a", 0.0012, 0.0057, 0.6242], ["Mg", "1a", 0.3319, 0.6663, 0.9587], ["Mg", "1a", 0.6623, 0.3349, 0.2942], ["Mg", "1a", 0.6664, 0.3395, 0.6676], ["Mg", "1a", 0.9983, 0.0063, 0.3778], ["Ti", "1a", 0.1626, 0.8267, 0.1694], ["Ti", "1a", 0.1635, 0.3302, 0.1688], ["Ti", "1a", 0.3259, 0.167, 0.8351], ["Ti", "1a", 0.3303, 0.6734, 0.3362], ["Ti", "1a", 0.3316, 0.6692, 0.7108], ["Ti", "1a", 0.501, 0.5046, 0.5025], ["Ti", "1a", 0.5079, 0.0158, 0.5033], ["Ti", "1a", 0.6629, 0.3311, 0.043], ["Ti", "1a", 0.6651, 0.8348, 0.1678], ["Ti", "1a", 0.8315, 0.1626, 0.8357], ["Ti", "1a", 0.8379, 0.6763, 0.8357], ["Ti", "1a", 0.9935, 0.5035, 0.5033], ["O", "1a", 0.0163, 0.5205, 0.2459], ["O", "1a", 0.1468, 0.8373, 0.9121], ["O", "1a", 0.1633, 0.31, 0.9144], ["O", "1a", 0.1684, 0.3651, 0.4222], ["O", "1a", 0.1896, 0.8309, 0.4201], ["O", "1a", 0.3129, 0.1427, 0.0903], ["O", "1a", 0.3347, 0.6623, 0.0919], ["O", "1a", 0.3367, 0.6827, 0.5812], ["O", "1a", 0.3563, 0.2001, 0.5795], ["O", "1a", 0.4728, 0.509, 0.2492], ["O", "1a", 0.495, 0.98, 0.2477], ["O", "1a", 0.5011, 0.0253, 0.7534], ["O", "1a", 0.5141, 0.4993, 0.7579], ["O", "1a", 0.6414, 0.8156, 0.4231], ["O", "1a", 0.6637, 0.3372, 0.4247], ["O", "1a", 0.6676, 0.3421, 0.9132], ["O", "1a", 0.6875, 0.8616, 0.9127], ["O", "1a", 0.8138, 0.1755, 0.5799], ["O", "1a", 0.8329, 0.6494, 0.5812], ["O", "1a", 0.8344, 0.6856, 0.0853], ["O", "1a", 0.8484, 0.1632, 0.0902], ["O", "1a", 0.9798, 0.4792, 0.7575], ["O", "1a", 0.9957, 0.0005, 0.2445], ["O", "1a", 0.9964, 0.9985, 0.7571]], "relaxed_in": "r²SCAN+U (U = 1.4 eV on Ti)", "starting_structure": "a calculated one from the Materials Project"}, "values": {"band_gap_eV": 1.8, "gap_type": "indirect", "valence_top_at": "zone-boundary point k = (0.5, −0.5, 0)", "conduction_bottom_at": "Γ", "least_direct_gap_eV": 2.04, "least_direct_gap_at": "near k = (0.08, −0.4, 0.26)", "sizes_of_the_largest_moments_within_atomic_spheres_μB": {"Ti": 0.72}}, "ground_state": {"method": "r²SCAN+U", "program": "dft", "energy_above_hull_meV_per_atom": 23, "band_gap_eV": 0.99, "magnetic_order": "ferrimagnetic", "kind_of_order_is_decided_in_this_method": false}, "notes_on_the_results": {"notes": ["Both edges belong to the minority spin.", "The remaining notes are on the crystal's structure and ground state.", "The crystal's relaxation began in space group P3m1 with 42 atoms in the primitive cell, and didn't keep that symmetry.", "The crystal lies 23 meV per atom above another structure of this formula, one from the Materials Project in space group P4_1.", "The magnetic order is undecided, since the lowest states are too close to rank with confidence."]}, "run_times": {"this_property": ["HSE06 single point with band energies (42 atoms, 24 k-points, bands at 6 k-points, spin-polarised): 3.5 min on 32 vCPUs (AMD EPYC)."]}}